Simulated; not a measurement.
{"formula": "BaNiIr2", "space_group": "R-3m", "property": "plasma frequency and Fermi velocity", "method": {"name": "r²SCAN", "program": "The DFT code and BoltzTraP2 26.3.1", "known_error": "In our tests on 28 metals, its plasma frequencies missed the measured ones by 13% in the median and were mostly too high, most of all in the magnets Fe and FeSn, at 1.7 and 2.6 times the measured."}, "notes": ["BoltzTraP2 interpolated the bands from 6272 irreducible k-points. The sums over the Fermi surface are at 300 K, without spin–orbit coupling. The plasma frequency is Drude's, unscreened. All electrons are taken to have one mean free path λ, which isn't calculated. Correlations that make electrons heavier are left out.", "These are the figures of the magnetic order that is given, and can change much with that order.", "The remaining notes are on the crystal's structure and ground state.", "r²SCAN can give a metal moments that are too large, or that the real one lacks, and can choose the wrong order."], "caution": "The crystal's structure or ground state is in some doubt; see the notes after the results.", "structure": {"cell": {"a": 4.336, "c": 16.912}, "sites": [["Ba", "3a", 0, 0, 0], ["Ni", "3b", 0, 0, 0.5], ["Ir", "6c", 0, 0, 0.1788]], "relaxed_in": "r²SCAN", "starting_structure": "a calculated one from the Alexandria database"}, "values": {"plasma_frequency_eV": 2.87, "rms_fermi_velocity_1e5_m_per_s": 3.5, "resistivity_times_mean_free_path_1e-16_ohm_m2": 23.4, "lowest_plasma_frequency_eV": 0.43, "highest_plasma_frequency_eV": 3.5, "resistivity_times_mean_free_path_along_best_axis_1e-16_ohm_m2": 15.7, "resistivity_times_mean_free_path_along_worst_axis_1e-16_ohm_m2": null}, "ground_state": {"method": "r²SCAN", "program": "dft", "energy_above_hull_meV_per_atom": 102, "magnetic_order": "antiferromagnetic", "kind_of_order_is_decided_in_this_method": false}, "notes_on_the_results": {"notes": ["The plasma frequency is 3.50 eV in the ab plane and 0.43 along c, with a root mean square of 2.87. On their own k-mesh, these sums have 0.59 states per eV and atom at the Fermi level.", "The resistivity times λ is 15.7 × 10⁻¹⁶ Ω m² in the ab plane and 1400 along c, with a harmonic mean of 23.4. A product of over 999 isn't given as a value, since it is only rough, and the k-mesh's noise can make it far too low.", "The remaining notes are on the crystal's structure and ground state.", "Another structure of this formula, one from Alexandria in space group R3m, lies 37 meV per atom below the crystal.", "The magnetic order is undecided, since the lowest states are too close to rank with confidence."]}, "run_times": {"this_property": ["r²SCAN single point with band energies, 24 runs (8 atoms, 1,568 k-points, spin-polarised): from 16 s (bands at 49 k-points) to 1.7 min (bands at 455 k-points) on 16 vCPUs, summing to 18 min.", "BoltzTraP2, band interpolation and Boltzmann transport, 5 runs (8 atoms, 14 bands): from 5 s (130 irreducible k-points) to 40 s (2,475 irreducible k-points) on 4 vCPUs, summing to 68 s.", "BoltzTraP2, band interpolation and Boltzmann transport (8 atoms, 14 bands, 6,272 irreducible k-points): 2.5 min on 32 vCPUs (Intel Xeon).", "Together these used 6.2 vCPU-hours."]}}